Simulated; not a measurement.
{"formula": "Pd3Sn", "space_group": "Pm-3m", "property": "core-level shift in X-ray photoemission", "of": {"line": "Pd 3d", "reference": "palladium, in space group 225"}, "method": {"name": "r²SCAN without spin–orbit coupling, with a core electron lifted to the Fermi level on one atom in a supercell of 32 atoms, and the valence electrons relaxed (ΔSCF). Our own script subtracts the reference crystal's result", "program": "VASP 6.6.1", "known_error": "In our tests on 43 lines of metals it missed the measured shifts by 0.3 eV on average, and Pd's and Pt's in intermetallics were about 0.6 too high."}, "notes": ["A positive shift is a higher binding energy than the reference's. The initial-state part is from the level's depth in the ground state, and the screening part is positive where the hole is screened less well than in the reference. Satellites, vibrations and surfaces are left out.", "The level's depth is from the crystal's own cell, and the screening part from two runs of the supercell with the same settings, with the hole and without. There the hole's atom is a species of its own, and the others may have softer PAW files.", "The reference was calculated at its measured structure."], "caution": "Some of these results are doubtful; see the notes after them.", "values": {"binding_energy_from_the_fermi_level_eV": 335.78, "binding_energy_shift_eV": 0.7, "initial_state_part_eV": 0.02, "screening_part_eV": 0.68, "counted_from": "the Fermi level", "reference_counted_from": "the Fermi level"}, "structure": {"cell": {"a": 4.002}, "sites": [["Pd", "3c", 0, 0.5, 0.5], ["Sn", "1a", 0, 0, 0]], "relaxed_in": "r²SCAN", "starting_structure": "a measured one from the Crystallography Open Database"}, "ground_state": {"method": "r²SCAN", "program": "our DFT code", "energy_above_hull_meV_per_atom": 0, "magnetic_order": "none"}, "notes_on_the_results": {"notes": ["The supercell has few carriers with which to screen the hole, and its Fermi level rises by 0.3 eV, so the energy may be too high by up to that much.", "The remaining notes are on the crystal's structure and ground state.", "Learned potentials relaxed some other structures of this formula and put them higher, and DFT didn't calculate them, so one may still be lower.", "Spin–orbit coupling takes the ground state's density of states at the Fermi level from 0.21 to 0.16 per eV per atom."]}, "run_times": {"this_property": ["VASP, r²SCAN ground state with its core levels, 2 runs: 15 s (1 atom, 24×24×24 k-mesh) and 23 s (4 atoms, 3,456 k-points) on 16 vCPUs (AMD EPYC).", "VASP, r²SCAN ΔSCF core-level binding energy from a ground state and a core-hole run, 2 runs: 2.8 min (32 atoms, 54 k-points) and 4.9 min (27 atoms, 4×4×4 k-mesh) on 16 vCPUs (AMD EPYC).", "Together these used 2.2 vCPU-hours.", "Its runs, timed or not, include those on its reference."]}}